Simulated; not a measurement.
{"formula": "BaHf(PO4)2", "space_group": "P-3m1", "property": "point defect", "of": {"defect": "Nb on Hf's site"}, "method": {"name": "r²SCAN supercell at one k-point, searched from several starting structures in PBEsol, corrected for its size, and set against HSE06's band edges", "program": "VASP 6.6.1, with our DFT code for the band edges and the permittivity, and pydefect 0.10.1 for the correction"}, "notes": ["Charges from +1 to −3 were calculated, in a supercell of 96 atoms whose images lie 10.5 Å apart. There, at one mean-value k-point, away from Γ, VASP relaxed 22 defect structures with PBEsol, and then, with r²SCAN, the best at each charge that the defect held. A relaxation stops, often at its first step in the second functional, once it is predicted to gain under 4 meV more in the first or 8 meV in the second, and that gain is counted. One that runs out of steps may have up to 50 meV left. The size correction (after Kumagai and Oba) uses a static permittivity of 8.9 to 13.9 by axis.", "The band edges are HSE06's, by our DFT code, 6.3 eV apart. Aligned by the mean electrostatic potential, HSE06's valence-band top lies 0.80 eV below r²SCAN's, and its conduction-band bottom 0.38 eV above r²SCAN's, whose gap is 5.08 eV with the supercell's settings. These values leave out spin–orbit coupling, which narrows the ground state's gap by 0.02 eV. Unless it is said below, a deep level stays put while those edges move, so its depth changes by that edge's shift.", "Each charge's spin was chosen at a k-point that splits degenerate levels, and in PBEsol unless another came close there, so a higher one may be the true one. Only the nearest neighbours are listed, so longer bonds may be left out.", "The remaining notes are on the crystal's structure and ground state.", "The gap in r²SCAN is typically 20 to 30% too narrow, by our tests."], "caution": "Some of these results are doubtful; see the notes after them.", "values": {"stable_charges": null, "transition_levels": null}, "structure": {"cell": {"a": 5.263, "c": 7.517}, "sites": [["Ba", "1a", 0, 0, 0], ["Hf", "1b", 0, 0, 0.5], ["P", "2d", "1/3", "2/3", 0.256], ["O", "2d", "1/3", "2/3", 0.0559], ["O", "6i", 0.1752, 0.8248, 0.3292]], "relaxed_in": "r²SCAN", "starting_structure": "a calculated one from the Materials Cloud three-dimensional crystals database, as copied in the data set Massive Atomic Diversity"}, "ground_state": {"method": "r²SCAN", "program": "our DFT code", "energy_above_hull_meV_per_atom": 8, "magnetic_order": "none"}, "notes_on_the_results": {"notes": ["The perfect crystal gains by a distortion that a defect or a carrier set off in another calculation, so it is probably unstable at 0 K, and these numbers are for the undistorted form.", "The defect's levels aren't settled, since at a charge of 0 a run didn't finish or didn't settle.", "The study goes on without counting those runs of the defect, so none of the numbers below is settled. As the Fermi level rises through the gap, the defect's charge goes from +1 to 0, then −1, then −2. (+1/0) lies 3.56 eV above the valence-band top and 2.71 eV below the conduction-band bottom. (0/−1) lies 4.67 eV above the valence-band top and 1.59 eV below the conduction-band bottom. (−1/−2) lies 5.92 eV above the valence-band top and 0.35 eV below the conduction-band bottom. A missing state could only deepen the donor level.", "At a charge of +1, it has 6 O at 1.98 Å, where Hf had 6 O at 2.05 Å. At a charge of 0, with one unpaired electron and 90% of the atoms' spin on one Nb, it has 6 O at 2.00 to 2.09 Å, where Hf had 6 O at 2.05 Å. At a charge of −1, with two unpaired electrons and 95% of the atoms' spin on one Nb, it has 6 O at 2.11 to 2.19 Å, where Hf had 6 O at 2.05 Å. At a charge of −2, with three unpaired electrons and 95% of the atoms' spin on one Nb, it has 6 O at 2.19 to 2.22 Å, where Hf had 6 O at 2.05 Å.", "Formation energy, not settled: 0.72 eV with the Fermi level in mid-gap (−2.42 eV at the valence-band top and −0.80 eV at the conduction-band bottom), under the conditions of growth that favour the defect most, with chemical potentials, counted from the elements at 0 K, of −1.95 eV for Nb and −5.30 eV for Hf, in equilibrium with solid NbP from the Materials Project, solid Ba₂P₂O₇ from the Materials Project and solid NbO(PO₄) from the Materials Project. Where the energy is below zero, the defect would form until it had moved the Fermi level.", "At a charge of 0 the defect can capture a hole from the valence-band top, which frees 3.56 eV. Its luminescence isn't settled, since its levels aren't, so these numbers are only for information. The atoms then move, by 7.8 amu^½ Å in mass-weighted distance, and give 1.21 eV to phonons, so the emission peaks at 2.35 eV. Of that relaxation, 0.43 eV is the correction for the cell's size, mostly for the ions' polarisation beyond it. The motion and its forces are only those within the cell. By the forces that set off that motion, the phonons' mean energy is 96 meV, and so the Huang–Rhys factor is 13. That makes the band 0.80 eV wide at half its height in the cold, and 0.82 eV at 300 K. The two states' parabolas cross 1.1 eV up, which is the classical barrier to capture without light. Any error in HSE06's gap passes into these energies.", "At a charge of 0 at least one starting structure didn't settle, or rearranged the whole cell, and is left out. Where Nb has a partly filled d or f shell, its levels are less sure, since r²SCAN misplaces such a shell.", "The remaining notes are on the crystal's structure and ground state.", "The crystal lies 8 meV per atom above another structure of this formula, one from the Materials Project in space group C2/m."], "on_the_method": {"known_error": "Twenty donors' levels were 0.15 eV from measured ones on average, but the seven deeper than 0.1 eV were 0.4 off and the worst 1.4; formation energies were 0.5 eV off for Schottky and Frenkel pairs, nearly all in halides, and a like calculation of neutral oxygen vacancies was 0.8 eV off."}}, "run_times": {"this_property": ["Our DFT code, r²SCAN single point (12 atoms, 75 k-points): 4 s on 4 vCPUs (AMD EPYC).", "Our DFT code, HSE06 single point with band energies (12 atoms, 36 k-points, bands at 1 k-point): 23 s on 16 vCPUs (AMD EPYC).", "Our DFT code, r²SCAN single point with band energies (12 atoms, 144 k-points, bands at 4 k-points): 5 s on 4 vCPUs (AMD EPYC).", "Our DFT code, r²SCAN DFPT Γ-point phonons, permittivity and Born charges with their ground state (12 atoms, 75 k-points, further k-points of its own for the field's response): 17 s on 16 vCPUs (AMD EPYC).", "pydefect, finite-size charge corrections, 26 runs: 2 to 3 s each on 4 vCPUs, summing to 67 s.", "Its runs, timed or not, include those on the perfect crystal, and any on an element, but not those behind its hull of competing phases."]}}